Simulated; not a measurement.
{"formula": "V5Cr4Ni", "space_group": "P4/mmm", "property": "magnetic moments under pressure", "method": {"name": "r²SCAN, from cells of slightly less and more volume with the shape and atoms relaxed, at 0 K", "program": "dft", "known_error": "In our tests of r²SCAN on three strongly magnetic metals, the net moment's fall with pressure was within 12% of the measured one in two of them, but three times too small in YFe₂, and in 29 crystals whose d ln m/d ln V was 1 or more, another meta-GGA found no magnetic order in half, and typically differed by a factor of two in the rest."}, "notes": ["r²SCAN can give V, Cr or Mn moments that are too large, or that the real metal lacks, and may then make it far too soft. In one test, on ten metals in which a third or more of the atoms were of those elements and had at least 1 μB, three bulk moduli were 24 to 43% below the measured ones, and the rest within 18%.", "The remaining notes are on the crystal's structure and ground state.", "r²SCAN puts the magnetic metals Cr, Fe and Co too low in energy beside many of their compounds, so one that has been made can seem unstable, most of all where that element is among its competing phases.", "r²SCAN can give a metal moments that are too large, or that the real one lacks, and can choose the wrong order."], "structure": {"cell": {"a": 2.948, "c": 14.497}, "sites": [["V", "1a", 0, 0, 0], ["V", "2g", 0, 0, 0.2026], ["V", "2g", 0, 0, 0.4006], ["Cr", "2h", 0.5, 0.5, 0.1013], ["Cr", "2h", 0.5, 0.5, 0.3043], ["Ni", "1d", 0.5, 0.5, 0.5]], "relaxed_in": "r²SCAN", "starting_structure": "a calculated one from the Alexandria database"}, "values": {"log_moment_slope_with_log_volume": 4.09, "hydrostatic_bulk_modulus_GPa": 146}, "ground_state": {"method": "r²SCAN", "program": "dft", "energy_above_hull_meV_per_atom": 55, "magnetic_order": "ferrimagnetic"}, "notes_on_the_results": {"notes": ["With 2% less and more volume (steps of 0.02 in ln V), and the shape and atoms relaxed, in the same magnetic order, the pressure changes by +3.06 and −2.77 GPa, which is a bulk modulus of 146 GPa. Each 1% of volume changes a by 0.34% and c by 0.33%.", "The integral of the spin density's size, which is 1.33 μB per atom, changes by −8.40% when squeezed and by +7.98% when stretched, so d ln m/d ln V is 4.09. The net moment changes by +0.008 and −0.003 μB per formula unit."]}, "run_times": {"this_property": ["r²SCAN relaxation in a fixed cell, 5 runs (10 atoms, 676 k-points, spin-polarised): from 12 s (1 step) to 58 s (4 steps) on 16 vCPUs, summing to 2.7 min."]}}